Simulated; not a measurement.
{"material": "amorphous Ge₂₉Sb₁₈Se₅₃", "nominal_atomic_percent": {"Ge": 29.0, "Sb": 18.0, "Se": 53.0}, "how_its_cells_were_made": "A learned potential (a NEP) cooled 6 melts of about 100 atoms (starting temperature 1200 K) at 0.7 K/ps, under 0.3 GPa, and another, PET-MAD, annealed them. VASP, in r²SCAN+rVV10 without spin, then relaxed each glass's atoms and volume at 0 K. The melts were cooled under a load, which was chosen to bring six trial glasses near their measured densities. So fast a quench leaves more disorder than a real glass has, and the composition may really crystallise or unmix.", "cell": "Number 1 of 6. One cell's values scatter about the glass's.", "atoms_in_the_cell": {"Ge": 29, "Sb": 18, "Se": 53}, "structure": {"method": "A learned potential's quench, last relaxed in r²SCAN+rVV10 by our DFT code.", "cubic_cell_side_angstrom": 14.242, "positions_angstrom": {"Ge": [[1.54, 2.18, 4.02], [14.21, 0.98, 5.68], [3.9, 6.82, 5.34], [6.59, 8.34, 3.5], [12.08, 5.25, 11.11], [10.76, 13.62, 6.32], [4.89, 13.44, 0.69], [6.82, 1.34, 4.21], [9.33, 8.08, 10.12], [10.02, 0.88, 9.01], [9.92, 10.2, 4.69], [4.06, 6.14, 12.72], [8.51, 0.46, 1.31], [14.07, 7.91, 6.01], [4.27, 8.38, 0.86], [11.64, 7.61, 5.47], [2.62, 13.15, 6.64], [4.72, 6.25, 8.95], [13.63, 8.39, 9.96], [2.46, 6.74, 1.48], [0.95, 0.61, 1.23], [0.4, 7.79, 2.35], [12.9, 11.07, 6.23], [6.39, 7.8, 13.81], [7.64, 10.71, 1.54], [6.58, 13.91, 11.41], [11.88, 10.33, 12.38], [7.66, 3.88, 1.88], [0.54, 4.73, 4.43]], "Sb": [[1.47, 8.67, 12.97], [6.85, 3.9, 7.05], [6.28, 3.3, 10.79], [11.58, 8.2, 14.04], [2.49, 1.62, 8.58], [13.49, 3.46, 13.74], [3.86, 10.39, 10.33], [4.05, 9.66, 7.49], [10.9, 13.41, 0.75], [9.83, 4.5, 12.33], [6.87, 9.09, 7.79], [6.0, 8.49, 10.55], [11.79, 4.19, 7.44], [4.89, 1.95, 0.28], [8.16, 11.41, 9.1], [0.89, 13.35, 12.37], [12.6, 0.14, 11.17], [10.52, 12.63, 12.25]], "Se": [[13.69, 9.46, 0.97], [7.51, 2.2, 14.14], [1.56, 1.55, 13.33], [1.07, 9.0, 4.31], [7.15, 5.55, 9.04], [5.95, 2.02, 8.55], [7.56, 10.44, 4.33], [12.01, 12.54, 7.99], [11.83, 1.3, 5.38], [13.22, 6.86, 12.51], [2.34, 13.24, 9.0], [5.5, 2.96, 2.85], [6.83, 12.7, 13.4], [14.24, 1.71, 7.96], [10.65, 12.42, 4.24], [6.37, 6.46, 4.8], [0.15, 9.61, 7.68], [8.56, 0.97, 11.06], [10.03, 10.91, 1.22], [0.05, 12.76, 0.51], [4.4, 11.78, 6.01], [11.34, 9.68, 10.12], [11.02, 4.58, 0.36], [0.58, 12.82, 5.42], [2.88, 5.35, 3.43], [0.69, 5.86, 6.69], [13.2, 6.05, 3.02], [11.02, 8.57, 3.39], [3.88, 4.59, 10.7], [13.87, 3.76, 11.01], [6.69, 13.58, 2.49], [2.73, 0.28, 2.7], [4.53, 9.4, 3.04], [9.61, 3.32, 8.61], [9.3, 7.06, 12.4], [6.16, 5.35, 13.88], [2.2, 5.1, 14.04], [11.68, 6.35, 9.01], [3.28, 10.26, 13.93], [8.01, 10.01, 11.39], [4.76, 1.18, 11.7], [9.08, 1.96, 3.17], [11.76, 1.56, 13.17], [13.75, 2.09, 2.31], [2.37, 8.15, 10.5], [10.5, 5.53, 5.61], [10.48, 9.32, 6.82], [4.24, 4.76, 6.91], [7.95, 8.05, 1.56], [8.62, 14.19, 7.11], [5.92, 12.63, 9.5], [14.23, 10.48, 11.63], [3.39, 1.13, 6.16]]}}, "density": {"method": "The volume that VASP's r²SCAN+rVV10 gave after the learned potential's quench.", "known_error": "It was about 4% under the measured density in 32 chalcogenide glasses and films.", "g_per_cm3": 4.88}, "thermal_conductivity": {"method": "Calculated by the harmonic theory of Allen and Feldman, in r²SCAN+rVV10 without spin, by our plane-wave PAW DFT code. That relaxed the cell's atoms again at its volume, to 0.003 eV/Å, and found its force constants by perturbation theory, at 300 eV and Γ. They were interpolated to 4×4×4 wavevectors, with the long-ranged forces of the Born charges. A mode's diffusivity sums its couplings to the others by the heat flux, and we gave that sum's delta function a Gaussian's standard deviation of 0.39 meV, which is four spacings of the lower half of the modes. The modes have Bose–Einstein statistics, and the structure is frozen at every temperature. Anharmonicity, the long free paths of sound waves, any electrons' heat and a film's interfaces are left out.", "known_error": "It usually reads low, and it failed its check on changes. For about 35 chalcogenide glasses and films at room temperature, it gave a median of about 0.75 of the measured value, and 0.6 to 1.15 for eight in ten. Most bulk selenides read about 0.7, as did Ge₂Sb₂Te₅, the best-measured film, while one laboratory's films and two Te-rich glasses mostly read high. It followed the changes among bulk Ge–Ga–Se glasses, but among like tellurides it did worse than assuming none. Other temperatures are unchecked, and many such glasses soften or crystallise below 600 K.", "at_300_k_w_per_m_k": 0.157, "along_x_y_and_z_at_300_k_w_per_m_k": [0.151, 0.165, 0.155], "by_temperature_w_per_m_k": {"100 K": 0.14, "150 K": 0.15, "200 K": 0.154, "250 K": 0.156, "300 K": 0.157, "400 K": 0.158, "500 K": 0.159, "600 K": 0.159}}, "dielectric_response": {"method": "Perturbation theory in r²SCAN+rVV10 by our DFT code, on one shifted k-point, with the ions' part from the harmonic modes at Γ. One soft mode can dominate that part in a cell.", "known_error": "These weren't checked against measurements, and defect levels in a quenched cell's gap can inflate them. In 99 chalcogenide cells the electronic constant was a median 6% above that of a method in VASP, and the static one 9%. In this cell, the program warned that the k-points may be too few for this response.", "electronic_dielectric_constant": 9.99, "static_dielectric_constant": 20.4, "mean_born_charges_e": {"Ge": 2.2, "Sb": 2.15, "Se": -1.94}}, "run_times": ["r²SCAN+rVV10 relaxation, perturbation theory with a field and Allen–Feldman sums in our DFT code (100 atoms): 1,039 s on 16 vCPUs (AMD EPYC)."]}